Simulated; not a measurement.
{"material": "amorphous Ho₀.₉Ta₀.₁O₁.₆ on 4H-SiC", "family": "amorphous insulators on GaN and silicon carbide", "design": {"channel": "4H-SiC", "host": "Ho", "guest": "Ta", "share": 0.1, "nitrogen": 0}, "what": "one periodic stack of partly crystallised Ho₀.₉Ta₀.₁O₁.₆ and 4H-SiC(0001), with two interfaces", "formula": "Ho31Ta3C120H24O66Si120", "method": "Quenched from the melt with the learned potential PET-MAD, and partly relaxed in r²SCAN (our DFT code) with the channel's inner planes held. The barriers use this stack's line-up, HSE06 edges for the channel, and dielectric-dependent PBE0 edges for the vibrating glass. The channel is two mirrored halves, whose backs are capped with hydrogen and face each other across a gap.", "check_against_measurements": {"summary": "Barriers for holes were compared with 18 photoemission values from three groups, mostly of simple oxides on GaN. A change of insulator within one group's values was 0.63 eV off, against 1.03 eV for predicting no change, but among the metal oxides alone it was hardly better than predicting no change. Barriers for electrons failed the same check (1.6 eV off, no better than no change), and oxynitrides, the interface's own dipole and the other properties are unchecked.", "properties": {"barrier for holes": {"bar": "missed, with an error in a change of 0.63 eV, where 0.5 was allowed and predicting no change gives 1.03", "least_change_taken_as_resolved": "0.65 eV"}}, "failed": {"barrier for electrons": "an error in a change of 1.63 eV, against a bar of 0.50 and 1.60 for predicting no change"}}, "known_limit": "Against 12 measured cases on GaN and SiC, ten of this method's conduction edges were within about 0.8 eV, as often high as low. MgO's was about 3 eV too low, and that of an oxide of Al and Ti 1.5 eV too high. So a change in the barrier for electrons between insulators was no better than predicting none. Where our DFT code holds a lanthanide's 4f shell in the core, it uses pslibrary's PAW files with an added f projector. That projector was set by agreement with VASP, so a repeat in VASP isn't wholly independent.", "caveats": ["The learned potential treated Ho as Y. DFT has Ho with its 4f shell in the core, so the edges leave out any 4f levels.", "By our own rule, a cell is partly crystallised if its cations' strongest Bragg peak is over half a perfect crystal's. Glassy ones have 0.15 to 0.4 of it, and some lie between.", "The hybrid's gaps of these glasses can miss those of real films by about 2 eV either way. Silica's is 9.9 eV against a measured 8.9 (Afanas'ev and Stesmans, 2000), and MgO's barriers on GaN are 2.3 eV for holes and 0.1 for electrons, against a measured 1.2 and 2.8 (Supardan and colleagues, 2019)."], "caution": "Some of these results are doubtful; see the notes after them.", "quench_ps": 13.8, "partly_crystallised": true, "strongest_bragg_peak_of_the_cations": 0.571, "barriers_ev": {"electrons": 0.04, "holes": 2.595}, "r2scan_gap_at_one_k_point_ev": 2.017, "largest_force_left_ev_angstrom": 0.21, "structure_from_learned_potential": {"lattice_angstrom": [[9.228, 5.328, 0.0], [-9.228, 5.328, 0.0], [0.0, 0.0, 44.832]], "sites_fractional": [["Si", 0.004, 0.5055, 0.6109], ["Si", 0.1704, 0.8464, 0.6114], ["Si", 0.002, 0.0061, 0.6116], ["Si", 0.169, 0.3337, 0.6128], ["Si", 0.3384, 0.6742, 0.6119], ["Si", 0.3387, 0.1754, 0.6121], ["Si", 0.5057, 0.5113, 0.6132], ["Si", 0.673, 0.8421, 0.6099], ["Si", 0.5031, 0.0035, 0.61], ["Si", 0.6686, 0.3337, 0.6119], ["Si", 0.839, 0.6757, 0.6126], ["Si", 0.8347, 0.1706, 0.6112], ["C", 0.1705, 0.6746, 0.5981], ["C", 0.3382, 0.0081, 0.5972], ["C", 0.1707, 0.1709, 0.5972], ["C", 0.3355, 0.5044, 0.5988], ["C", 0.5025, 0.8368, 0.5965], ["C", 0.5054, 0.3422, 0.5984], ["C", 0.6718, 0.6726, 0.5976], ["C", 0.8375, 0.0076, 0.5965], ["C", 0.6694, 0.1703, 0.5965], ["C", 0.8353, 0.5045, 0.5988], ["C", 0.0016, 0.8386, 0.5971], ["C", 0.0031, 0.3374, 0.5978], ["Si", 0.1674, 0.6681, 0.5555], ["Si", 0.3338, 0.0015, 0.5552], ["Si", 0.1674, 0.1674, 0.5554], ["Si", 0.3336, 0.5004, 0.556], ["Si", 0.5, 0.8336, 0.5549], ["Si", 0.5008, 0.3351, 0.5558], ["Si", 0.6676, 0.6671, 0.5554], ["Si", 0.8342, 0.0016, 0.5549], ["Si", 0.6671, 0.1672, 0.5548], ["Si", 0.8333, 0.5009, 0.5557], ["Si", 0.9999, 0.834, 0.5553], ["Si", 0.0006, 0.3337, 0.5555], ["C", 0.1667, 0.5, 0.5412], ["C", 0.3333, 0.8333, 0.5412], ["C", 0.1667, 1.0, 0.5412], ["C", 0.3333, 0.3333, 0.5412], ["C", 0.5, 0.6667, 0.5412], ["C", 0.5, 0.1667, 0.5412], ["C", 0.6667, 0.5, 0.5412], ["C", 0.8333, 0.8333, 0.5412], ["C", 0.6667, 1.0, 0.5412], ["C", 0.8333, 0.3333, 0.5412], ["C", 0.0, 0.6667, 0.5412], ["C", 0.0, 0.1667, 0.5412], ["Si", 0.1667, 0.5, 0.4989], ["Si", 0.3333, 0.8333, 0.4989], ["Si", 0.1667, 1.0, 0.4989], ["Si", 0.3333, 0.3333, 0.4989], ["Si", 0.5, 0.6667, 0.4989], ["Si", 0.5, 0.1667, 0.4989], ["Si", 0.6667, 0.5, 0.4989], ["Si", 0.8333, 0.8333, 0.4989], ["Si", 0.6667, 1.0, 0.4989], ["Si", 0.8333, 0.3333, 0.4989], ["Si", 0.0, 0.6667, 0.4989], ["Si", 0.0, 0.1667, 0.4989], ["C", 0.1667, 0.6667, 0.4849], ["C", 0.3333, 0.0, 0.4849], ["C", 0.1667, 0.1667, 0.4849], ["C", 0.3333, 0.5, 0.4849], ["C", 0.5, 0.8333, 0.4849], ["C", 0.5, 0.3333, 0.4849], ["C", 0.6667, 0.6667, 0.4849], ["C", 0.8333, 0.0, 0.4849], ["C", 0.6667, 0.1667, 0.4849], ["C", 0.8333, 0.5, 0.4849], ["C", 0.0, 0.8333, 0.4849], ["C", 0.0, 0.3333, 0.4849], ["Si", 0.1667, 0.6667, 0.4428], ["Si", 0.3333, 0.0, 0.4428], ["Si", 0.1667, 0.1667, 0.4428], ["Si", 0.3333, 0.5, 0.4428], ["Si", 0.5, 0.8333, 0.4428], ["Si", 0.5, 0.3333, 0.4428], ["Si", 0.6667, 0.6667, 0.4428], ["Si", 0.8333, 0.0, 0.4428], ["Si", 0.6667, 0.1667, 0.4428], ["Si", 0.8333, 0.5, 0.4428], ["Si", 0.0, 0.8333, 0.4428], ["Si", 0.0, 0.3333, 0.4428], ["C", 1.0, 0.5, 0.4289], ["C", 0.1667, 0.8333, 0.4289], ["C", 0.0, 0.0, 0.4289], ["C", 0.1667, 0.3333, 0.4289], ["C", 0.3333, 0.6667, 0.4289], ["C", 0.3333, 0.1667, 0.4289], ["C", 0.5, 0.5, 0.4289], ["C", 0.6667, 0.8333, 0.4289], ["C", 0.5, 1.0, 0.4289], ["C", 0.6667, 0.3333, 0.4289], ["C", 0.8333, 0.6667, 0.4289], ["C", 0.8333, 0.1667, 0.4289], ["Si", 1.0, 0.5, 0.3866], ["Si", 0.1667, 0.8333, 0.3866], ["Si", 0.0, 0.0, 0.3866], ["Si", 0.1667, 0.3333, 0.3866], ["Si", 0.3333, 0.6667, 0.3866], ["Si", 0.3333, 0.1667, 0.3866], ["Si", 0.5, 0.5, 0.3866], ["Si", 0.6667, 0.8333, 0.3866], ["Si", 0.5, 1.0, 0.3866], ["Si", 0.6667, 0.3333, 0.3866], ["Si", 0.8333, 0.6667, 0.3866], ["Si", 0.8333, 0.1667, 0.3866], ["C", 0.1667, 0.6667, 0.3726], ["C", 0.3333, 0.0, 0.3726], ["C", 0.1667, 0.1667, 0.3726], ["C", 0.3333, 0.5, 0.3726], ["C", 0.5, 0.8333, 0.3726], ["C", 0.5, 0.3333, 0.3726], ["C", 0.6667, 0.6667, 0.3726], ["C", 0.8333, 0.0, 0.3726], ["C", 0.6667, 0.1667, 0.3726], ["C", 0.8333, 0.5, 0.3726], ["C", 0.0, 0.8333, 0.3726], ["C", 0.0, 0.3333, 0.3726], ["H", 0.1667, 0.6667, 0.3487], ["H", 0.3333, 0.0, 0.3487], ["H", 0.1667, 0.1667, 0.3487], ["H", 0.3333, 0.5, 0.3487], ["H", 0.5, 0.8333, 0.3487], ["H", 0.5, 0.3333, 0.3487], ["H", 0.6667, 0.6667, 0.3487], ["H", 0.8333, 0.0, 0.3487], ["H", 0.6667, 0.1667, 0.3487], ["H", 0.8333, 0.5, 0.3487], ["H", 0.0, 0.8333, 0.3487], ["H", 0.0, 0.3333, 0.3487], ["Si", 0.9942, 0.4998, 0.0001], ["Si", 0.1633, 0.8303, 0.9983], ["Si", 0.0059, 0.9998, 0.9993], ["Si", 0.1678, 0.3335, 0.0008], ["Si", 0.3236, 0.659, 0.0004], ["Si", 0.3381, 0.1656, 0.9993], ["Si", 0.4969, 0.5062, 1.0], ["Si", 0.6724, 0.8357, 0.0003], ["Si", 0.5028, 0.9971, 0.9984], ["Si", 0.6654, 0.3349, 0.9986], ["Si", 0.8278, 0.6646, 0.9995], ["Si", 0.8359, 0.1689, 0.9998], ["C", 0.1621, 0.6658, 0.0139], ["C", 0.3342, 0.9966, 0.0127], ["C", 0.1701, 0.1663, 0.0135], ["C", 0.3305, 0.4991, 0.0152], ["C", 0.4987, 0.8292, 0.0126], ["C", 0.5001, 0.3367, 0.0129], ["C", 0.6655, 0.6678, 0.0145], ["C", 0.8385, 0.0029, 0.0136], ["C", 0.6664, 0.1667, 0.0128], ["C", 0.8294, 0.4992, 0.0139], ["C", 0.9985, 0.8312, 0.0133], ["C", 0.0003, 0.3348, 0.0139], ["Si", 0.1657, 0.6668, 0.0561], ["Si", 0.3335, 0.9991, 0.0555], ["Si", 0.1673, 0.1664, 0.0559], ["Si", 0.333, 0.4999, 0.0567], ["Si", 0.4996, 0.8326, 0.0556], ["Si", 0.5001, 0.3341, 0.0556], ["Si", 0.6665, 0.6668, 0.0563], ["Si", 0.8346, 0.0006, 0.056], ["Si", 0.6664, 0.1668, 0.0556], ["Si", 0.8324, 0.4997, 0.056], ["Si", 0.9998, 0.8329, 0.0557], ["Si", 0.9999, 0.3337, 0.0561], ["C", 0.1667, 0.5, 0.0701], ["C", 0.3333, 0.8333, 0.0701], ["C", 0.1667, 1.0, 0.0701], ["C", 0.3333, 0.3333, 0.0701], ["C", 0.5, 0.6667, 0.0701], ["C", 0.5, 0.1667, 0.0701], ["C", 0.6667, 0.5, 0.0701], ["C", 0.8333, 0.8333, 0.0701], ["C", 0.6667, 1.0, 0.0701], ["C", 0.8333, 0.3333, 0.0701], ["C", 0.0, 0.6667, 0.0701], ["C", 0.0, 0.1667, 0.0701], ["Si", 0.1667, 0.5, 0.1123], ["Si", 0.3333, 0.8333, 0.1123], ["Si", 0.1667, 1.0, 0.1123], ["Si", 0.3333, 0.3333, 0.1123], ["Si", 0.5, 0.6667, 0.1123], ["Si", 0.5, 0.1667, 0.1123], ["Si", 0.6667, 0.5, 0.1123], ["Si", 0.8333, 0.8333, 0.1123], ["Si", 0.6667, 1.0, 0.1123], ["Si", 0.8333, 0.3333, 0.1123], ["Si", 0.0, 0.6667, 0.1123], ["Si", 0.0, 0.1667, 0.1123], ["C", 0.1667, 0.6667, 0.1264], ["C", 0.3333, 0.0, 0.1264], ["C", 0.1667, 0.1667, 0.1264], ["C", 0.3333, 0.5, 0.1264], ["C", 0.5, 0.8333, 0.1264], ["C", 0.5, 0.3333, 0.1264], ["C", 0.6667, 0.6667, 0.1264], ["C", 0.8333, 0.0, 0.1264], ["C", 0.6667, 0.1667, 0.1264], ["C", 0.8333, 0.5, 0.1264], ["C", 0.0, 0.8333, 0.1264], ["C", 0.0, 0.3333, 0.1264], ["Si", 0.1667, 0.6667, 0.1685], ["Si", 0.3333, 0.0, 0.1685], ["Si", 0.1667, 0.1667, 0.1685], ["Si", 0.3333, 0.5, 0.1685], ["Si", 0.5, 0.8333, 0.1685], ["Si", 0.5, 0.3333, 0.1685], ["Si", 0.6667, 0.6667, 0.1685], ["Si", 0.8333, 0.0, 0.1685], ["Si", 0.6667, 0.1667, 0.1685], ["Si", 0.8333, 0.5, 0.1685], ["Si", 0.0, 0.8333, 0.1685], ["Si", 0.0, 0.3333, 0.1685], ["C", 1.0, 0.5, 0.1824], ["C", 0.1667, 0.8333, 0.1824], ["C", 0.0, 0.0, 0.1824], ["C", 0.1667, 0.3333, 0.1824], ["C", 0.3333, 0.6667, 0.1824], ["C", 0.3333, 0.1667, 0.1824], ["C", 0.5, 0.5, 0.1824], ["C", 0.6667, 0.8333, 0.1824], ["C", 0.5, 1.0, 0.1824], ["C", 0.6667, 0.3333, 0.1824], ["C", 0.8333, 0.6667, 0.1824], ["C", 0.8333, 0.1667, 0.1824], ["Si", 1.0, 0.5, 0.2246], ["Si", 0.1667, 0.8333, 0.2246], ["Si", 0.0, 0.0, 0.2246], ["Si", 0.1667, 0.3333, 0.2246], ["Si", 0.3333, 0.6667, 0.2246], ["Si", 0.3333, 0.1667, 0.2246], ["Si", 0.5, 0.5, 0.2246], ["Si", 0.6667, 0.8333, 0.2246], ["Si", 0.5, 1.0, 0.2246], ["Si", 0.6667, 0.3333, 0.2246], ["Si", 0.8333, 0.6667, 0.2246], ["Si", 0.8333, 0.1667, 0.2246], ["C", 0.1667, 0.6667, 0.2387], ["C", 0.3333, 0.0, 0.2387], ["C", 0.1667, 0.1667, 0.2387], ["C", 0.3333, 0.5, 0.2387], ["C", 0.5, 0.8333, 0.2387], ["C", 0.5, 0.3333, 0.2387], ["C", 0.6667, 0.6667, 0.2387], ["C", 0.8333, 0.0, 0.2387], ["C", 0.6667, 0.1667, 0.2387], ["C", 0.8333, 0.5, 0.2387], ["C", 0.0, 0.8333, 0.2387], ["C", 0.0, 0.3333, 0.2387], ["H", 0.1667, 0.6667, 0.2626], ["H", 0.3333, 0.0, 0.2626], ["H", 0.1667, 0.1667, 0.2626], ["H", 0.3333, 0.5, 0.2626], ["H", 0.5, 0.8333, 0.2626], ["H", 0.5, 0.3333, 0.2626], ["H", 0.6667, 0.6667, 0.2626], ["H", 0.8333, 0.0, 0.2626], ["H", 0.6667, 0.1667, 0.2626], ["H", 0.8333, 0.5, 0.2626], ["H", 0.0, 0.8333, 0.2626], ["H", 0.0, 0.3333, 0.2626], ["Ho", 0.1636, 0.6932, 0.6726], ["O", 0.8505, 0.6884, 0.6499], ["O", 0.6811, 0.9894, 0.9057], ["Ho", 0.5757, 0.3946, 0.8003], ["O", 0.1698, 0.4687, 0.8565], ["O", 0.1263, 0.1523, 0.8497], ["Ho", 0.3984, 0.505, 0.8631], ["Ho", 0.5421, 0.7393, 0.6782], ["O", 0.7239, 0.8877, 0.8225], ["Ho", 0.1623, 0.1244, 0.68], ["O", 0.6627, 0.3369, 0.9617], ["O", 0.3864, 0.3428, 0.8972], ["O", 0.8123, 0.6582, 0.9634], ["O", 0.4747, 0.5206, 0.8178], ["O", 0.3453, 0.3163, 0.7083], ["O", 0.2576, 0.7088, 0.8041], ["O", 0.7299, 0.7824, 0.7061], ["O", 0.7205, 0.5346, 0.7038], ["O", 0.0048, 0.925, 0.7062], ["O", 0.7722, 0.1141, 0.7565], ["Ho", 0.589, 0.461, 0.9306], ["O", 0.1585, 0.3187, 0.6491], ["O", 0.6618, 0.3113, 0.6484], ["O", 0.3003, 0.637, 0.9641], ["O", 0.453, 0.7298, 0.8511], ["Ho", 0.9636, 0.6919, 0.7938], ["Ho", 0.5234, 0.365, 0.6794], ["Ho", 0.9991, 0.2499, 0.8681], ["O", 0.3273, 0.9247, 0.7547], ["Ho", 0.7071, 0.2052, 0.9291], ["O", 0.9588, 0.5515, 0.8274], ["Ho", 0.8622, 0.0125, 0.934], ["O", 0.5122, 0.9904, 0.9613], ["O", 0.8253, 0.1768, 0.6483], ["Ho", 0.3417, 0.9614, 0.8044], ["O", 0.3692, 0.1815, 0.8088], ["Ho", 0.4921, 0.747, 0.9367], ["O", 0.8897, 0.3492, 0.8965], ["Ho", 0.8409, 0.4901, 0.8695], ["O", 0.5484, 0.6467, 0.9], ["O", 0.1005, 0.9099, 0.812], ["Ho", 0.1443, 0.1396, 0.8019], ["O", 0.3464, 0.6885, 0.6489], ["Ho", 0.108, 0.4587, 0.9351], ["O", 0.5161, 0.1607, 0.6989], ["Ho", 0.0831, 0.4604, 0.8055], ["Ho", 0.0076, 0.3426, 0.6789], ["O", 0.3181, 0.7558, 0.9095], ["O", 0.8404, 0.1716, 0.963], ["O", 0.5162, 0.1676, 0.9069], ["O", 0.3464, 0.1907, 0.6484], ["Ho", 0.2486, 0.4051, 0.7353], ["Ho", 0.3393, 0.9617, 0.9302], ["O", 0.1938, 0.0156, 0.9056], ["Ho", 0.6749, 0.8414, 0.8719], ["O", 0.8867, 0.8866, 0.8943], ["O", 0.0206, 0.0015, 0.9622], ["Ho", 0.8055, 0.4508, 0.7381], ["Ho", 0.2278, 0.6962, 0.7475], ["O", 0.9833, 0.4969, 0.9635], ["O", 0.0116, 0.51, 0.6477], ["O", 0.6227, 0.3661, 0.8472], ["O", 0.0435, 0.7152, 0.8818], ["O", 0.1652, 0.3352, 0.7807], ["O", 0.0049, 0.6753, 0.7082], ["Ta", 0.7817, 0.0528, 0.7963], ["O", 0.1862, 0.5443, 0.7068], ["O", 0.9191, 0.0092, 0.7774], ["O", 0.1725, 0.3374, 0.9642], ["O", 0.6318, 0.9814, 0.7014], ["O", 0.5658, 0.9753, 0.7939], ["O", 0.3479, 0.1601, 0.9628], ["O", 0.3885, 0.6348, 0.7553], ["O", 0.621, 0.2833, 0.7625], ["Ho", 0.4827, 0.7199, 0.8015], ["O", 0.3151, 0.9547, 0.8542], ["Ho", 0.862, 0.0075, 0.7265], ["O", 0.1732, 0.8623, 0.6474], ["Ho", 0.2458, 0.7239, 0.8636], ["O", 0.5161, 0.0075, 0.6464], ["O", 0.5156, 0.5317, 0.65], ["O", 0.0149, 0.5449, 0.7662], ["Ho", 0.0778, 0.9275, 0.864], ["Ho", 0.4233, 0.1917, 0.8671], ["O", 0.0003, 0.0081, 0.6471], ["Ta", 0.8694, 0.7303, 0.6916], ["O", 0.0428, 0.2243, 0.9132], ["Ho", 0.2208, 0.2024, 0.9314], ["O", 0.6886, 0.8479, 0.9637], ["O", 0.1558, 0.8259, 0.9613], ["O", 0.0468, 0.2106, 0.7108], ["O", 0.6797, 0.851, 0.6456], ["O", 0.8034, 0.2869, 0.7024], ["Ho", 0.9626, 0.7562, 0.9273], ["O", 0.7587, 0.5753, 0.7754], ["Ho", 0.5553, 0.0787, 0.7431], ["Ta", 0.6512, 0.1385, 0.6758], ["O", 0.779, 0.5671, 0.9065], ["O", 0.8975, 0.2175, 0.8205], ["O", 0.4913, 0.5286, 0.9637]]}, "structure_after_r2scan": {"lattice_angstrom": [[9.228, 5.328, 0.0], [-9.228, 5.328, 0.0], [0.0, 0.0, 44.832]], "sites_fractional": [["Si", 0.0013, 0.5002, 0.611], ["Si", 0.1679, 0.8421, 0.6117], ["Si", 0.9989, 0.0019, 0.6113], ["Si", 0.1669, 0.3291, 0.6128], ["Si", 0.3366, 0.67, 0.6115], ["Si", 0.3356, 0.1703, 0.6122], ["Si", 0.5034, 0.5058, 0.6132], ["Si", 0.6708, 0.8381, 0.61], ["Si", 0.5006, 0.9995, 0.6099], ["Si", 0.6661, 0.3285, 0.6125], ["Si", 0.8365, 0.6705, 0.6129], ["Si", 0.8316, 0.1659, 0.611], ["C", 0.1681, 0.6705, 0.5984], ["C", 0.3357, 0.0039, 0.5974], ["C", 0.1685, 0.1668, 0.5972], ["C", 0.3338, 0.5003, 0.5989], ["C", 0.5009, 0.8336, 0.5966], ["C", 0.5033, 0.3377, 0.5988], ["C", 0.6699, 0.6686, 0.598], ["C", 0.8349, 0.0037, 0.5965], ["C", 0.667, 0.1667, 0.5966], ["C", 0.833, 0.5002, 0.5992], ["C", 0.9993, 0.8344, 0.5975], ["C", 0.001, 0.3332, 0.598], ["Si", 0.1671, 0.6675, 0.5556], ["Si", 0.3334, 0.0008, 0.5553], ["Si", 0.1671, 0.1667, 0.5554], ["Si", 0.3334, 0.4996, 0.5559], ["Si", 0.4999, 0.8332, 0.5548], ["Si", 0.5006, 0.3343, 0.5559], ["Si", 0.6675, 0.6666, 0.5556], ["Si", 0.8337, 0.001, 0.5549], ["Si", 0.6667, 0.1667, 0.5549], ["Si", 0.8328, 0.5, 0.5559], ["Si", 0.9995, 0.8333, 0.5554], ["Si", 0.0002, 0.3329, 0.5555], ["C", 0.1667, 0.5, 0.5412], ["C", 0.3333, 0.8333, 0.5412], ["C", 0.1667, 1.0, 0.5412], ["C", 0.3333, 0.3333, 0.5412], ["C", 0.5, 0.6667, 0.5412], ["C", 0.5, 0.1667, 0.5412], ["C", 0.6667, 0.5, 0.5412], ["C", 0.8333, 0.8333, 0.5412], ["C", 0.6667, 1.0, 0.5412], ["C", 0.8333, 0.3333, 0.5412], ["C", 0.0, 0.6667, 0.5412], ["C", 0.0, 0.1667, 0.5412], ["Si", 0.1667, 0.5, 0.4989], ["Si", 0.3333, 0.8333, 0.4989], ["Si", 0.1667, 1.0, 0.4989], ["Si", 0.3333, 0.3333, 0.4989], ["Si", 0.5, 0.6667, 0.4989], ["Si", 0.5, 0.1667, 0.4989], ["Si", 0.6667, 0.5, 0.4989], ["Si", 0.8333, 0.8333, 0.4989], ["Si", 0.6667, 1.0, 0.4989], ["Si", 0.8333, 0.3333, 0.4989], ["Si", 0.0, 0.6667, 0.4989], ["Si", 0.0, 0.1667, 0.4989], ["C", 0.1667, 0.6667, 0.4849], ["C", 0.3333, 0.0, 0.4849], ["C", 0.1667, 0.1667, 0.4849], ["C", 0.3333, 0.5, 0.4849], ["C", 0.5, 0.8333, 0.4849], ["C", 0.5, 0.3333, 0.4849], ["C", 0.6667, 0.6667, 0.4849], ["C", 0.8333, 0.0, 0.4849], ["C", 0.6667, 0.1667, 0.4849], ["C", 0.8333, 0.5, 0.4849], ["C", 0.0, 0.8333, 0.4849], ["C", 0.0, 0.3333, 0.4849], ["Si", 0.1667, 0.6667, 0.4428], ["Si", 0.3333, 0.0, 0.4428], ["Si", 0.1667, 0.1667, 0.4428], ["Si", 0.3333, 0.5, 0.4428], ["Si", 0.5, 0.8333, 0.4428], ["Si", 0.5, 0.3333, 0.4428], ["Si", 0.6667, 0.6667, 0.4428], ["Si", 0.8333, 0.0, 0.4428], ["Si", 0.6667, 0.1667, 0.4428], ["Si", 0.8333, 0.5, 0.4428], ["Si", 0.0, 0.8333, 0.4428], ["Si", 0.0, 0.3333, 0.4428], ["C", 1.0, 0.5, 0.4289], ["C", 0.1667, 0.8333, 0.4289], ["C", 0.0, 0.0, 0.4289], ["C", 0.1667, 0.3333, 0.4289], ["C", 0.3333, 0.6667, 0.4289], ["C", 0.3333, 0.1667, 0.4289], ["C", 0.5, 0.5, 0.4289], ["C", 0.6667, 0.8333, 0.4289], ["C", 0.5, 1.0, 0.4289], ["C", 0.6667, 0.3333, 0.4289], ["C", 0.8333, 0.6667, 0.4289], ["C", 0.8333, 0.1667, 0.4289], ["Si", 1.0, 0.5, 0.3866], ["Si", 0.1667, 0.8333, 0.3866], ["Si", 0.0, 0.0, 0.3866], ["Si", 0.1667, 0.3333, 0.3866], ["Si", 0.3333, 0.6667, 0.3866], ["Si", 0.3333, 0.1667, 0.3866], ["Si", 0.5, 0.5, 0.3866], ["Si", 0.6667, 0.8333, 0.3866], ["Si", 0.5, 1.0, 0.3866], ["Si", 0.6667, 0.3333, 0.3866], ["Si", 0.8333, 0.6667, 0.3866], ["Si", 0.8333, 0.1667, 0.3866], ["C", 0.1667, 0.6667, 0.3726], ["C", 0.3333, 0.0, 0.3726], ["C", 0.1667, 0.1667, 0.3726], ["C", 0.3333, 0.5, 0.3726], ["C", 0.5, 0.8333, 0.3726], ["C", 0.5, 0.3333, 0.3726], ["C", 0.6667, 0.6667, 0.3726], ["C", 0.8333, 0.0, 0.3726], ["C", 0.6667, 0.1667, 0.3726], ["C", 0.8333, 0.5, 0.3726], ["C", 0.0, 0.8333, 0.3726], ["C", 0.0, 0.3333, 0.3726], ["H", 0.1667, 0.6667, 0.3487], ["H", 0.3333, 0.0, 0.3487], ["H", 0.1667, 0.1667, 0.3487], ["H", 0.3333, 0.5, 0.3487], ["H", 0.5, 0.8333, 0.3487], ["H", 0.5, 0.3333, 0.3487], ["H", 0.6667, 0.6667, 0.3487], ["H", 0.8333, 0.0, 0.3487], ["H", 0.6667, 0.1667, 0.3487], ["H", 0.8333, 0.5, 0.3487], ["H", 0.0, 0.8333, 0.3487], ["H", 0.0, 0.3333, 0.3487], ["Si", 0.9949, 0.501, 0.9989], ["Si", 0.1633, 0.8308, 0.9978], ["Si", 0.0025, 0.9981, 0.9999], ["Si", 0.1682, 0.3316, 0.9997], ["Si", 0.3263, 0.6607, 0.0012], ["Si", 0.3384, 0.1703, 0.9987], ["Si", 0.4987, 0.504, 0.0001], ["Si", 0.667, 0.8325, 0.0013], ["Si", 0.4991, 0.9967, 0.9981], ["Si", 0.6644, 0.3314, 0.9994], ["Si", 0.8274, 0.6658, 0.0002], ["Si", 0.8326, 0.1635, 0.9989], ["C", 0.1624, 0.6657, 0.0136], ["C", 0.3326, 0.9989, 0.0119], ["C", 0.1685, 0.1658, 0.0134], ["C", 0.331, 0.4977, 0.0147], ["C", 0.497, 0.8305, 0.0134], ["C", 0.501, 0.3363, 0.0135], ["C", 0.6641, 0.6665, 0.0151], ["C", 0.8353, 0.9999, 0.0138], ["C", 0.6655, 0.1641, 0.0129], ["C", 0.83, 0.4987, 0.0135], ["C", 0.9989, 0.8311, 0.0135], ["C", 0.9993, 0.3335, 0.0122], ["Si", 0.1654, 0.6666, 0.0559], ["Si", 0.333, 0.9996, 0.0552], ["Si", 0.1672, 0.1666, 0.0558], ["Si", 0.333, 0.4993, 0.0564], ["Si", 0.4992, 0.8329, 0.0559], ["Si", 0.5002, 0.3341, 0.0558], ["Si", 0.666, 0.6663, 0.0566], ["Si", 0.834, 0.0001, 0.056], ["Si", 0.6663, 0.1659, 0.0555], ["Si", 0.8327, 0.4996, 0.0558], ["Si", 0.0001, 0.8329, 0.0558], ["Si", 0.9998, 0.3335, 0.0554], ["C", 0.1667, 0.5, 0.0701], ["C", 0.3333, 0.8333, 0.0701], ["C", 0.1667, 1.0, 0.0701], ["C", 0.3333, 0.3333, 0.0701], ["C", 0.5, 0.6667, 0.0701], ["C", 0.5, 0.1667, 0.0701], ["C", 0.6667, 0.5, 0.0701], ["C", 0.8333, 0.8333, 0.0701], ["C", 0.6667, 1.0, 0.0701], ["C", 0.8333, 0.3333, 0.0701], ["C", 0.0, 0.6667, 0.0701], ["C", 0.0, 0.1667, 0.0701], ["Si", 0.1667, 0.5, 0.1123], ["Si", 0.3333, 0.8333, 0.1123], ["Si", 0.1667, 1.0, 0.1123], ["Si", 0.3333, 0.3333, 0.1123], ["Si", 0.5, 0.6667, 0.1123], ["Si", 0.5, 0.1667, 0.1123], ["Si", 0.6667, 0.5, 0.1123], ["Si", 0.8333, 0.8333, 0.1123], ["Si", 0.6667, 1.0, 0.1123], ["Si", 0.8333, 0.3333, 0.1123], ["Si", 0.0, 0.6667, 0.1123], ["Si", 0.0, 0.1667, 0.1123], ["C", 0.1667, 0.6667, 0.1264], ["C", 0.3333, 0.0, 0.1264], ["C", 0.1667, 0.1667, 0.1264], ["C", 0.3333, 0.5, 0.1264], ["C", 0.5, 0.8333, 0.1264], ["C", 0.5, 0.3333, 0.1264], ["C", 0.6667, 0.6667, 0.1264], ["C", 0.8333, 0.0, 0.1264], ["C", 0.6667, 0.1667, 0.1264], ["C", 0.8333, 0.5, 0.1264], ["C", 0.0, 0.8333, 0.1264], ["C", 0.0, 0.3333, 0.1264], ["Si", 0.1667, 0.6667, 0.1685], ["Si", 0.3333, 0.0, 0.1685], ["Si", 0.1667, 0.1667, 0.1685], ["Si", 0.3333, 0.5, 0.1685], ["Si", 0.5, 0.8333, 0.1685], ["Si", 0.5, 0.3333, 0.1685], ["Si", 0.6667, 0.6667, 0.1685], ["Si", 0.8333, 0.0, 0.1685], ["Si", 0.6667, 0.1667, 0.1685], ["Si", 0.8333, 0.5, 0.1685], ["Si", 0.0, 0.8333, 0.1685], ["Si", 0.0, 0.3333, 0.1685], ["C", 1.0, 0.5, 0.1824], ["C", 0.1667, 0.8333, 0.1824], ["C", 0.0, 0.0, 0.1824], ["C", 0.1667, 0.3333, 0.1824], ["C", 0.3333, 0.6667, 0.1824], ["C", 0.3333, 0.1667, 0.1824], ["C", 0.5, 0.5, 0.1824], ["C", 0.6667, 0.8333, 0.1824], ["C", 0.5, 1.0, 0.1824], ["C", 0.6667, 0.3333, 0.1824], ["C", 0.8333, 0.6667, 0.1824], ["C", 0.8333, 0.1667, 0.1824], ["Si", 1.0, 0.5, 0.2246], ["Si", 0.1667, 0.8333, 0.2246], ["Si", 0.0, 0.0, 0.2246], ["Si", 0.1667, 0.3333, 0.2246], ["Si", 0.3333, 0.6667, 0.2246], ["Si", 0.3333, 0.1667, 0.2246], ["Si", 0.5, 0.5, 0.2246], ["Si", 0.6667, 0.8333, 0.2246], ["Si", 0.5, 1.0, 0.2246], ["Si", 0.6667, 0.3333, 0.2246], ["Si", 0.8333, 0.6667, 0.2246], ["Si", 0.8333, 0.1667, 0.2246], ["C", 0.1667, 0.6667, 0.2387], ["C", 0.3333, 0.0, 0.2387], ["C", 0.1667, 0.1667, 0.2387], ["C", 0.3333, 0.5, 0.2387], ["C", 0.5, 0.8333, 0.2387], ["C", 0.5, 0.3333, 0.2387], ["C", 0.6667, 0.6667, 0.2387], ["C", 0.8333, 0.0, 0.2387], ["C", 0.6667, 0.1667, 0.2387], ["C", 0.8333, 0.5, 0.2387], ["C", 0.0, 0.8333, 0.2387], ["C", 0.0, 0.3333, 0.2387], ["H", 0.1667, 0.6667, 0.2626], ["H", 0.3333, 0.0, 0.2626], ["H", 0.1667, 0.1667, 0.2626], ["H", 0.3333, 0.5, 0.2626], ["H", 0.5, 0.8333, 0.2626], ["H", 0.5, 0.3333, 0.2626], ["H", 0.6667, 0.6667, 0.2626], ["H", 0.8333, 0.0, 0.2626], ["H", 0.6667, 0.1667, 0.2626], ["H", 0.8333, 0.5, 0.2626], ["H", 0.0, 0.8333, 0.2626], ["H", 0.0, 0.3333, 0.2626], ["Ho", 0.1624, 0.6824, 0.6713], ["O", 0.8442, 0.6749, 0.651], ["O", 0.6383, 0.9109, 0.9074], ["Ho", 0.5387, 0.3469, 0.8011], ["O", 0.1646, 0.4182, 0.8538], ["O", 0.0822, 0.0861, 0.8493], ["Ho", 0.3885, 0.4587, 0.8618], ["Ho", 0.5346, 0.7188, 0.6763], ["O", 0.6992, 0.8444, 0.8228], ["Ho", 0.1524, 0.1042, 0.6791], ["O", 0.6578, 0.3236, 0.9627], ["O", 0.3528, 0.2931, 0.8969], ["O", 0.813, 0.6657, 0.9644], ["O", 0.4462, 0.4806, 0.8152], ["O", 0.335, 0.2938, 0.7083], ["O", 0.2314, 0.6703, 0.81], ["O", 0.7159, 0.7548, 0.7064], ["O", 0.7147, 0.5094, 0.7065], ["O", 0.9917, 0.9022, 0.7058], ["O", 0.7434, 0.0719, 0.7562], ["Ho", 0.5426, 0.3994, 0.9307], ["O", 0.1563, 0.3109, 0.6492], ["O", 0.657, 0.3027, 0.6493], ["O", 0.3091, 0.6421, 0.9647], ["O", 0.433, 0.6814, 0.8526], ["Ho", 0.9497, 0.6235, 0.7995], ["Ho", 0.5139, 0.3488, 0.6792], ["Ho", 0.9814, 0.2138, 0.8665], ["O", 0.3059, 0.879, 0.756], ["Ho", 0.6922, 0.1895, 0.9308], ["O", 0.9503, 0.4783, 0.8309], ["Ho", 0.8409, 0.9776, 0.9336], ["O", 0.5013, 0.9906, 0.961], ["O", 0.8202, 0.1689, 0.6484], ["Ho", 0.3169, 0.9138, 0.8059], ["O", 0.3385, 0.1295, 0.8123], ["Ho", 0.4944, 0.702, 0.9358], ["O", 0.8347, 0.2731, 0.8899], ["Ho", 0.8023, 0.4314, 0.8689], ["O", 0.5394, 0.5922, 0.8991], ["O", 0.0741, 0.8496, 0.8138], ["Ho", 0.1083, 0.0735, 0.8025], ["O", 0.344, 0.6806, 0.6486], ["Ho", 0.1313, 0.4701, 0.9361], ["O", 0.5147, 0.1505, 0.7003], ["Ho", 0.092, 0.4157, 0.803], ["Ho", 0.0028, 0.3291, 0.6779], ["O", 0.2775, 0.6746, 0.9094], ["O", 0.8295, 0.1527, 0.962], ["O", 0.4965, 0.126, 0.9069], ["O", 0.3406, 0.1813, 0.6487], ["Ho", 0.2227, 0.3636, 0.7351], ["Ho", 0.3304, 0.908, 0.927], ["O", 0.1898, 0.979, 0.9047], ["Ho", 0.6572, 0.7907, 0.8719], ["O", 0.8663, 0.832, 0.8968], ["O", 0.0117, 0.0001, 0.9631], ["Ho", 0.7761, 0.4048, 0.7407], ["Ho", 0.1857, 0.653, 0.744], ["O", 0.9901, 0.5069, 0.9614], ["O", 0.0086, 0.5006, 0.648], ["O", 0.5803, 0.3365, 0.8489], ["O", 0.0087, 0.6567, 0.8803], ["O", 0.1437, 0.2678, 0.7791], ["O", 0.0064, 0.6578, 0.7087], ["Ta", 0.7599, 0.0073, 0.7954], ["O", 0.1836, 0.5242, 0.7053], ["O", 0.8884, 0.9587, 0.7753], ["O", 0.176, 0.3322, 0.9627], ["O", 0.6174, 0.9597, 0.701], ["O", 0.5408, 0.9319, 0.7946], ["O", 0.3544, 0.187, 0.9622], ["O", 0.316, 0.5698, 0.7629], ["O", 0.5872, 0.2382, 0.7632], ["Ho", 0.4548, 0.6844, 0.8035], ["O", 0.2914, 0.8998, 0.8564], ["Ho", 0.8442, 0.983, 0.7247], ["O", 0.1687, 0.8538, 0.648], ["Ho", 0.2098, 0.6599, 0.8613], ["O", 0.511, 0.0013, 0.6465], ["O", 0.5127, 0.5216, 0.6504], ["O", 0.9944, 0.4944, 0.7671], ["Ho", 0.0545, 0.8768, 0.8662], ["Ho", 0.3884, 0.139, 0.8686], ["O", 0.9929, 0.0027, 0.6469], ["Ta", 0.8606, 0.7048, 0.6929], ["O", 0.0159, 0.1797, 0.9115], ["Ho", 0.1875, 0.1537, 0.9314], ["O", 0.671, 0.8341, 0.9648], ["O", 0.157, 0.8232, 0.9607], ["O", 0.0327, 0.1865, 0.7094], ["O", 0.6755, 0.8449, 0.6459], ["O", 0.8013, 0.2674, 0.7033], ["Ho", 0.9376, 0.6835, 0.9282], ["O", 0.7436, 0.5186, 0.7812], ["Ho", 0.528, 0.0376, 0.743], ["Ta", 0.6461, 0.125, 0.6762], ["O", 0.7525, 0.4838, 0.9116], ["O", 0.8871, 0.1711, 0.818], ["O", 0.4971, 0.5203, 0.9632]]}, "definitions": "The barrier for holes is the channel's valence edge less the insulator's, and that for electrons is the insulator's conduction edge less the channel's. By our own rule, the glass's valence edge passes over one filled level for every 20 anions, which in oxides usually puts it 0.2 to 0.7 eV under the highest, and with nitrogen can put it further. Its conduction edge passes over up to as many empty levels that are spread over fewer than ten atoms.", "notes_on_the_results": {"caveats": ["Half or more of this design's stacks partly crystallised, so its mean barriers aren't those of a wholly amorphous insulator."]}, "run_times": ["r²SCAN and HSE06 on the channel's crystal in our DFT code (8 atoms): 8 s on 16 vCPUs (Intel Xeon).", "melt, quench and vibrations of the glass with PET-MAD, 6 runs (99 atoms): 1,406 to 3,308 s each on 4 vCPUs (AMD EPYC).", "r²SCAN relaxation of the glass in our DFT code, 6 runs (99 atoms): 141 to 922 s each on 16 vCPUs (Intel Xeon).", "levels of the glass in our DFT code, once with HSE06 and twice with dielectric-dependent PBE0, 6 runs (99 atoms): 280 to 731 s each on 16 vCPUs (Intel Xeon).", "melt and quench of the insulator on the channel with PET-MAD, 10 runs (268 atoms): 1,017 to 1,616 s each on 16 vCPUs (AMD EPYC).", "r²SCAN relaxation of the stack in our DFT code, 10 runs (364 atoms): 247 to 545 s each on 16 vCPUs (Intel Xeon)."]}